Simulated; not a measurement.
{"formula": "Ag3SnF8", "space_group": "C222", "property": "plasma frequency and Fermi velocity", "method": {"name": "r²SCAN", "program": "The DFT code and BoltzTraP2 26.3.1", "known_error": "In our tests on 28 metals, its plasma frequencies missed the measured ones by 13% in the median and were mostly too high, most of all in the magnets Fe and FeSn, at 1.7 and 2.6 times the measured."}, "notes": ["BoltzTraP2 interpolated the bands from 1116 irreducible k-points. The sums over the Fermi surface are at 300 K, without spin–orbit coupling. The plasma frequency is Drude's, unscreened. All electrons are taken to have one mean free path λ, which isn't calculated. Correlations that make electrons heavier are left out.", "These are the figures of the magnetic order that is given, and can change much with that order.", "The remaining notes are on the crystal's structure and ground state.", "Without a U, r²SCAN can turn an insulating oxide or halide with moments into a metal.", "r²SCAN can give a metal moments that are too large, or that the real one lacks, and can choose the wrong order."], "caution": "Some of these results are doubtful; see the notes after them.", "structure": {"cell": {"a": 5.629, "b": 10.987, "c": 6.924}, "sites": [["Ag", "2a", 0, 0, 0], ["Ag", "4k", 0.25, 0.25, 0.7625], ["Sn", "2d", 0, 0, 0.5], ["F", "4g", 0, 0.193, 0], ["F", "4h", 0, 0.1826, 0.5], ["F", "8l", 0.2402, 0.0126, 0.7056]], "relaxed_in": "r²SCAN", "starting_structure": "a calculated one from the Alexandria database"}, "values": {"plasma_frequency_eV": 0.58, "rms_fermi_velocity_1e5_m_per_s": 0.73, "resistivity_times_mean_free_path_1e-16_ohm_m2": 143, "lowest_plasma_frequency_eV": 0.19, "highest_plasma_frequency_eV": 0.78, "resistivity_times_mean_free_path_along_best_axis_1e-16_ohm_m2": 88.2, "resistivity_times_mean_free_path_along_worst_axis_1e-16_ohm_m2": 651, "spin_polarisation_of_current_percent": -98}, "ground_state": {"method": "r²SCAN", "program": "dft", "energy_above_hull_meV_per_atom": 69, "magnetic_order": "ferromagnetic", "kind_of_order_is_decided_in_this_method": false}, "notes_on_the_results": {"notes": ["The plasma frequency is 0.78 eV along c, 0.61 along a and 0.19 along b, with a root mean square of 0.58.", "The resistivity times λ is 88.2 × 10⁻¹⁶ Ω m² along c, 122 along a and 651 along b, with a harmonic mean of 143.", "The mean plasma frequency is 0.06 eV for the majority spin and 0.58 eV for the minority spin, which add in squares. In these sums the two spins have 0.00 and 0.43 states per eV and atom. With one relaxation time, the current's spin polarisation is 98%, in favour of the minority spin.", "A plasma frequency under 0.2 eV may be mostly the k-mesh's noise.", "The remaining notes are on the crystal's structure and ground state.", "The magnetic order is undecided, since the lowest states are too close to rank with confidence."]}, "run_times": {"this_property": ["r²SCAN single point with band energies, 8 runs (12 atoms, 480 k-points, spin-polarised): from 42 s (bands at 76 k-points) to 66 s (bands at 320 k-points) on 16 vCPUs (AMD EPYC), summing to 8.0 min.", "BoltzTraP2, band interpolation and Boltzmann transport, 4 runs (12 atoms, 4 bands): from 2 s (76 irreducible k-points) to 6 s (1,116 irreducible k-points) on 4 vCPUs (Intel Xeon), summing to 13 s.", "Together these used 2.1 vCPU-hours."]}}